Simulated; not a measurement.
{"formula": "Hf0.625Ti0.375O2", "space_group": "P2_1/c", "property": "random alloy", "of": {"alloy": "Hf1-xTixO2", "x": 0.375}, "method": {"name": "r²SCAN on a special quasirandom cell of 120 atoms, at 0 K and without the entropy of mixing; the gap is HSE06's without spin–orbit coupling, self-consistent on one k-point, plus what a dense mesh adds in the end members, and with degenerate band edges averaged", "program": "The DFT code, and icet 4.0 for the arrangement"}, "notes": ["The distances are means over each shared site's 7 nearest atoms.", "The formation energy is relative to hcp Hf, ω-Ti (lower in r²SCAN than its usual form) and O₂ molecules.", "The TiO₂ on the hull lies 14 meV per atom below its usual form, which is in space group P4_2/mnm (COD 9001681).", "Coordinates of k are in the reciprocal axes of the conventional cell."], "caution": "Some of these results are doubtful; see the notes after them.", "values": {"band_gap_eV": 4.28, "band_gap_with_spin_orbit_eV": 4.28, "gap_type": null, "bowing_at_this_x_eV": null, "end_members_gaps_in_this_structure_eV": {"HfO2": 5.69, "TiO2": 3.84}, "mixing_energy_meV_per_atom": 22.7, "interaction_parameter_eV_per_shared_site": 0.291, "formation_energy_eV_per_atom": -3.586, "density_g_per_cm3": 8.18, "volume_Å3_per_atom": 10.93, "volume_above_vegards_law_percent": 1.1, "mean_nearest_neighbour_distances_Å": {"Hf–O": 2.13, "Ti–O": 2.07}}, "structure": {"cell": {"a": 5.004, "b": 5.061, "c": 5.25, "beta": 99.34}, "sites": [[{"Hf": 0.625, "Ti": 0.375}, "4e", 0.2257, 0.0455, 0.2886], ["O", "4e", 0.051, 0.7437, 0.5367], ["O", "4e", 0.4369, 0.1804, 0.6442]], "relaxed_in": "r²SCAN", "starting_structure": "one between the relaxed HfO2 and TiO2, both begun in the structure of HfO2, which is a measured one from the Crystallography Open Database"}, "ground_state": {"method": "r²SCAN", "program": "dft", "energy_above_hull_meV_per_atom": 38}, "notes_on_the_results": {"notes": ["The conduction bottom has only 33% of its weight at zone-boundary point k = (0.5, 0, 0), unlike an end member's, so the gap counts as neither direct nor indirect. It may be narrower in a larger cell.", "The bowing has no value, since a band edge is unlike the end members'. Taken as they stand, the gaps would give 3.05 eV.", "Among measured and predicted phases the hull is of HfO2 (P2_1/c) and TiO2 (I4_1/amd), and lies 15 meV per atom below the end members in this structure, from which the mixing energy is taken.", "The structure is the supercell's average, in HfO2's symmetry, and the atoms lie up to 0.35 Å from its sites. A learned potential took the relaxation's first steps, and DFT finished it."], "on_the_method": {"known_error": "In our tests on 35 oxides of early transition metals to which it gave over 4 eV, HSE06's gap was always wider than the measured one, mostly an edge of absorption, by 1.0 eV on average."}}, "run_times": {"this_property": ["r²SCAN single point, 4 runs (12 atoms): from 9 s (48 k-points) to 20 s (280 k-points) on 4 vCPUs, summing to 54 s.", "r²SCAN relaxation (12 atoms, 72 k-points, 6 steps): 15 s on 4 vCPUs (Intel Xeon).", "r²SCAN single point with band energies (12 atoms, 72 k-points, bands at 147 k-points): 8 s on 16 vCPUs (Intel Xeon).", "r²SCAN single point with band energies, 3 runs (12 atoms, 72 k-points): from 9 s (bands at 10 k-points) to 12 s (bands at 11 k-points) on 4 vCPUs (Intel Xeon), summing to 32 s.", "r²SCAN+SOC single point with band energies (12 atoms, 48 k-points, bands at 15 k-points): 9 s on 16 vCPUs (Intel Xeon).", "The learned potential PET-MAD, first guess at the structure, which DFT may not use (12 atoms): 11 s on 4 vCPUs (AMD EPYC).", "r²SCAN single point, 4 runs (12 atoms): from 8 s (80 k-points) to 15 s (320 k-points) on 4 vCPUs (AMD EPYC), summing to 48 s.", "r²SCAN relaxation, 2 runs (12 atoms): 11 s (48 k-points, 5 steps) and 16 s (90 k-points, 7 steps) on 4 vCPUs (AMD EPYC).", "r²SCAN relaxation (120 atoms, 2×2×2 k-mesh, 7 steps): 3.1 min on 16 vCPUs (AMD EPYC).", "r²SCAN single point with band energies, 2 runs: 8 s (12 atoms, 90 k-points, bands at 181 k-points) and 36 s (120 atoms, 1 k-point, bands at 5 k-points) on 16 vCPUs (AMD EPYC).", "r²SCAN single point with band energies, 3 runs (12 atoms): from 5 s (10 k-points, bands at 5 k-points) to 10 s (90 k-points, bands at 48 k-points) on 4 vCPUs (AMD EPYC), summing to 21 s.", "The learned potential PET-MAD, relaxations of the shaken end members, with the choice of their supercell (120 atoms): 66 s on 4 vCPUs (AMD EPYC).", "HSE06 single point with band energies, 4 runs (12 atoms, bands at 5 k-points): from 11 s (40 k-points) to 16 s (10 k-points) on 16 vCPUs (AMD EPYC), summing to 54 s.", "icet and the learned potential PET-MAD, search for a special quasirandom structure, and its relaxation to start DFT from (120 atoms): 1.7 min on 4 vCPUs (AMD EPYC).", "r²SCAN+SOC single point with band energies, 2 runs (12 atoms, 10 k-points, bands at 5 k-points): 10 to 15 s each on 4 vCPUs (AMD EPYC).", "HSE06 single point with unfolded bands (120 atoms, 1 k-point, bands at 5 k-points): 78 min on 16 vCPUs (AMD EPYC).", "Together these used 23 vCPU-hours.", "Of these, the runs added for a random alloy's supercell (methods run: r²SCAN, a learned potential, HSE06, r²SCAN+SOC) used 23 vCPU-hours.", "A calculation may also rest on runs that weren't added for it.", "Its runs, timed or not, include those on its pure end members."]}}